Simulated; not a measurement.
{"formula": "V2WS6", "space_group": "C2/m", "property": "band gap", "method": {"name": "HSE06, without phonons or spin–orbit coupling", "program": "dft", "known_error": "In our tests HSE06 left no gap in two magnets that are measured to have one of about 1 eV or more."}, "notes": ["The calculation keeps the crystal's symmetry, so it could miss a gap that needs orbitals or charges to order, or atoms to pair.", "The remaining notes are on the crystal's structure and ground state.", "Without a U, r²SCAN+rVV10 can turn an insulating sulfide or selenide with moments into a metal, as r²SCAN did GaV₄S₈ in our tests, though most such metals had no gap in HSE06 either.", "r²SCAN+rVV10 can give a metal moments that are too large, or that the real one lacks, and can choose the wrong order."], "caution": "Some of these results are doubtful; see the notes after them.", "structure": {"cell": {"a": 15.249, "b": 3.202, "c": 7.059, "beta": 110.01}, "sites": [["V", "4i", 0.3432, 0, 0.6894], ["W", "2a", 0, 0, 0], ["S", "4i", 0.1673, 0, 0.0799], ["S", "4i", 0.1734, 0, 0.5682], ["S", "4i", 0.5013, 0, 0.7452]], "relaxed_in": "r²SCAN+rVV10", "starting_structure": "a calculated one from the Alexandria database"}, "values": {"band_gap_eV": 0.0}, "ground_state": {"method": "r²SCAN+rVV10", "program": "dft", "energy_above_hull_meV_per_atom": 117, "band_gap_eV": 0.0, "band_gap_with_spin_orbit_eV": 0.0, "magnetic_order": "antiferromagnetic"}, "notes_on_the_results": {"notes": ["The valence and conduction bands overlap, by at least 0.27 eV.", "HSE06's state is the lower of two that were found with the d or f orbitals filled differently, by 2 meV per atom."]}, "run_times": {"this_property": ["HSE06 single point with band energies (18 atoms, 54 k-points, bands at 11 k-points, spin-polarised): 2.2 min on 16 vCPUs (AMD EPYC).", "HSE06 single point with band energies (18 atoms, 54 k-points, bands at 11 k-points, spin-polarised): 74 s on 32 vCPUs (AMD EPYC).", "PBEsol+U single point, 6 runs (18 atoms, 12 k-points, spin-polarised): 9 to 64 s each on 4 vCPUs, summing to 3.0 min.", "PBEsol+U search for the lowest filling of the orbitals (18 atoms, 12 k-points, spin-polarised, light settings): 2.0 min on 4 vCPUs (AMD EPYC).", "Together these used 95 vCPU-minutes."]}}